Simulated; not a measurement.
{"formula": "Cs2KMoF6", "space_group": "Fm-3m", "property": "relaxed structure and formation energy", "method": {"name": "r²SCAN+U (U = 2.7 eV on Mo)", "program": "dft", "known_error": "On oxides and halides with a U in our tests, it missed measured formation enthalpies by 0.03 eV per atom and volumes by 1% on average. Its competing phases and elements may have used one too. Put on one zero, their energies agreed within 0.13 meV per atom in nine of ten, but about one magnetic run in fifty ended in another state."}, "notes": ["A learned potential took the relaxation's first steps, and DFT finished it. No distortion of lower symmetry was looked for, except any that an order of spins or orbitals brings, so the crystal may be unstable against one.", "The hull is built from a list of measured and predicted phases of these elements, in the same method. Most of those were relaxed by a learned potential and then loosely by DFT, which in a few left the potential's cell as it was.", "The energies of the metals with a U, and of O₂, F₂ and Cl₂, each have a shift that is fitted to measured formation enthalpies.", "In our tests on fluorides of Cr and Co, the method favoured the metal's higher valence by about 0.2 eV per metal atom, which bears on the energy above the hull.", "The formation energy is relative to bcc Cs, bcc K, Mo's fitted energy and F₂'s fitted energy.", "Our list of phases has no other structure of this formula, so none was compared.", "The gap in r²SCAN+U may be too narrow, but a U on Mo or W can also open a gap in a crystal that is really a metal.", "r²SCAN+U can choose the wrong magnetic order, or give one to a crystal that really has none."], "caution": "Some of these results are doubtful; see the notes after them.", "values": {"formation_energy_eV_per_atom": -3.035, "energy_above_hull_meV_per_atom": 0, "band_gap_eV": 4.5, "gap_is_direct": false, "least_direct_gap_eV": 4.59, "density_g_per_cm3": 4.36, "volume_Å3_per_atom": 19.59, "magnetic_order": "ferromagnetic", "kind_of_order_is_decided_in_this_method": false, "net_moment_μB_per_formula_unit": 3.0, "dimensions_of_bonding": 3, "is_polar": false, "nearest_neighbours_Å": {"Mo–F": 2.07, "K–F": 2.54, "Cs–F": 3.27}, "neighbours": {"Cs": "12 F at 3.27 Å [CsF₁₂ cuboctahedron]", "K": "6 F at 2.54 Å [KF₆ octahedron]", "Mo": "6 F at 2.07 Å [MoF₆ octahedron]", "F": "1 Mo at 2.07 Å, 1 K at 2.54 Å and 4 Cs at 3.27 Å"}, "shortest_distances_of_other_pairs_Å": {"Cs–K": 3.99, "Cs–Mo": 3.99}, "lowest_mixture_of_other_formulas": [{"formula": "Cs3MoF6", "space_group": "Fm-3m", "share_of_atoms": 0.667, "formation_energy_eV_per_atom": -2.969, "structure_is_by_analogy": true}, {"formula": "K3MoF6", "space_group": "P2_1/c", "share_of_atoms": 0.333, "formation_energy_eV_per_atom": -3.003, "structure_is_from": "our own calculations"}], "energy_above_that_mixture_meV_per_atom": -54}, "measured": ["Measured: density 4.32 g/cm³ (elpasolite, powder)."], "structure": {"cell": {"a": 9.219}, "sites": [["Cs", "8c", 0.25, 0.25, 0.25], ["K", "4a", 0, 0, 0], ["Mo", "4b", 0.5, 0.5, 0.5], ["F", "24e", 0.2758, 0, 0]], "relaxed_in": "r²SCAN+U (U = 2.7 eV on Mo)", "before_relaxation": {"source": "a calculated one from the Materials Project", "space_group": "Fm-3m", "cell": {"a": 9.415}, "sites": [["Cs", "8c", 0.25, 0.25, 0.25], ["K", "4a", 0, 0, 0], ["Mo", "4b", 0.5, 0.5, 0.5], ["F", "24e", 0.2761, 0, 0]]}}, "notes_on_the_results": {"notes": ["Another state ties with parallel spins, which are shown by convention.", "The lowest orders that were compared lie within 1 meV per magnetic atom of each other, so in this method the crystal would order only below about 10 K, if at all, unless other pairs of spins couple more strongly.", "The relaxed crystal is itself among the listed phases, one from the Materials Project, and the Materials Project or the COD lists a sample in its space group.", "The magnetic order is undecided, since the lowest states are too close to rank with confidence.", "The gap depends on the order: in r²SCAN+U and on the same k-points, another state, with opposed spins and no net moment, has a gap that is 0.09 eV wider.", "Occupations of the d shells' natural orbitals, out of 1 for each spin, with U = 2.7 eV on Mo: Mo, majority 0.99 × 3, 0.23 × 2 and minority 0.20 × 2, 0.10 × 3.", "The band gap is indirect, from W to Γ. Both edges of the gap belong to the majority spin. The least direct gap within one spin lies at Γ."]}, "run_times": {"relaxation_and_ground_state": ["r²SCAN+U single point, 5 runs (spin-polarised): from 7 s (10 atoms, 4×4×4 k-mesh) to 13 s (20 atoms, 32 k-points, light settings) on 4 vCPUs (AMD EPYC), summing to 46 s.", "r²SCAN+U single point (20 atoms, 108 k-points, spin-polarised): 7 s on 16 vCPUs (AMD EPYC).", "r²SCAN+U relaxation (10 atoms, 4×4×4 k-mesh, spin-polarised, 5 steps): 15 s on 4 vCPUs (AMD EPYC).", "r²SCAN+U single point (10 atoms, 4×4×4 k-mesh, light settings): 3 s on 4 vCPUs (AMD EPYC).", "r²SCAN+U single point with band energies, 2 runs (10 atoms, 6×6×6 k-mesh, spin-polarised): 12 s (bands at 12 k-points) and 17 s (bands at 33 k-points) on 4 vCPUs (AMD EPYC).", "Together these used 8.1 vCPU-minutes."]}}